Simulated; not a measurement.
{"formula": "Ag2GeO3", "space_group": "P2_12_12_1", "property": "point defect", "of": {"defect": "interstitial H"}, "method": {"name": "DD-RSH-CAM supercell at one k-point, with the atoms held where r²SCAN left them after a search in PBEsol, and corrected for its size", "program": "VASP 6.6.1, with our DFT code for the band gap and the permittivities, and pydefect 0.10.1 for the correction", "known_error": "Hydrogen's levels were 0.13 eV from measured ones on average in eight semiconductors."}, "notes": ["Those differ slightly, which adds to the error of any difference between the runs, and can by itself fail a check.", "Charges from +1 to −1 were calculated, in a supercell of 96 atoms whose images lie 11.6 Å apart. There, at one mean-value k-point, away from Γ, VASP relaxed 13 defect structures with PBEsol, and then, with r²SCAN, the best at each charge that the defect held. A relaxation stops, often at its first step in the second functional, once it is predicted to gain under 4 meV more in the first or 8 meV in the second, and that gain is counted. One that runs out of steps may have up to 50 meV left. The size correction (after Kumagai and Oba) uses a static permittivity of 9.2 to 9.7 by axis, from our DFT code's perturbation theory with r²SCAN. That functional gives this crystal a direct gap of only 0.51 eV, so the permittivity is a rough one, from a coarse k-mesh that avoids the points of high symmetry.", "VASP then ran DD-RSH-CAM on four of the defect's structures and on the perfect cell, with the atoms held. Those are the states that were stable in r²SCAN or might become so, and the hybrid hasn't tested any other charge. The valence-band top is the perfect cell's highest level, moved by r²SCAN's step from its k-point to the true top, and the gap of 2.1 eV is DD-RSH-CAM's by our DFT code. DD-RSH-CAM's share of exact exchange falls from 100% at short range to 19% at long range, which is the inverse of the crystal's electronic permittivity, and is half way between at 0.4 Å.", "Only its likeliest places were calculated, so a lower one may have been missed. Only the nearest neighbours are listed, so longer bonds may be left out.", "The remaining notes are on the crystal's structure and ground state.", "r²SCAN puts Cu's and Ag's filled d levels too high, so such a compound's gap is typically 0.8 to 1.5 eV too narrow, and can close."], "caution": "Some of these results are doubtful; see the notes after them.", "values": {"host_band_gap_eV": 2.11, "stable_charges": [1, 0], "transition_levels": [{"charges": "+1/0", "above_valence_band_eV": 2.02, "below_conduction_band_eV": 0.09, "kind": "shallow donor"}]}, "structure": {"cell": {"a": 4.655, "b": 6.985, "c": 10.569}, "sites": [["Ag", "4a", 0.0174, 0.1039, 0.2729], ["Ag", "4a", 0.0905, 0.1292, 0.6245], ["Ge", "4a", 0.019, 0.6319, 0.5646], ["O", "4a", 0.1516, 0.9154, 0.959], ["O", "4a", 0.1945, 0.6436, 0.7107], ["O", "4a", 0.2279, 0.3282, 0.9404]], "relaxed_in": "r²SCAN", "starting_structure": "a calculated one from the Materials Project"}, "ground_state": {"method": "r²SCAN", "program": "our DFT code", "energy_above_hull_meV_per_atom": 15, "magnetic_order": "none"}, "notes_on_the_results": {"notes": ["As the Fermi level rises through the gap, the defect's charge goes from +1 to 0. (+1/0) is shallow: no deeper state of its electron was found, and a hydrogen-like model with a calculated band mass of 0.55 free-electron masses binds it by roughly 0.085 eV. No negative state was found to be stable in the gap.", "Counting from the valence-band top, the study from r²SCAN's energies, in HSE06's gap of 1.3 eV, has (+1/0) shallow, about 0.085 eV from the conduction-band bottom by a hydrogen-like model.", "At a charge of +1, it has 1 O at 0.98 Å.", "These further numbers aren't settled. Another state at a charge of 0 isn't counted, since some of the charge is in a band. If it is counted, then by DD-RSH-CAM's own states, at +1, 0 and −1, (+1/0) lies 0.13 eV inside the conduction band. The energy of so spread an electron depends on the cell. At its one k-point, the perfect crystal's lowest empty level lies 0.60 eV above the conduction-band bottom, and the electron gains up to 0.30 eV by exchange with itself.", "A shallow level's depth isn't the hybrid's own, since the model takes its mass and permittivity from the study in r²SCAN. In our tests on nine oxides of Zn, Cd or main-group metals, DD-RSH-CAM's gap was always wider than the measured one, by 0.7 eV on average. So this gap may be too wide, and levels may lie nearer one edge or both than is given."]}, "run_times": {"this_property": ["Our DFT code, r²SCAN DFPT permittivity and Born charges with their ground state (24 atoms, 120 k-points, 440-point k-mesh for the density and further k-points of its own for the field's response): 12 min on 16 vCPUs (Intel Xeon).", "Our DFT code, RPA@r²SCAN dielectric matrix at one q-point with its ground state (24 atoms, 2 k-points, 1,433 empty bands, 150 eV screening cutoff): 34 s on 16 vCPUs (AMD EPYC).", "Our DFT code, DD-RSH-CAM single point (24 atoms, 64 k-points): 3.1 min on 32 vCPUs (Intel Xeon).", "Our DFT code, DD-RSH-CAM's screened stand-in single point with band energies (24 atoms, 64 k-points, bands at 1 k-point): 1.9 min on 32 vCPUs (AMD EPYC).", "Our DFT code, r²SCAN single point (24 atoms, 36 k-points): 24 s on 4 vCPUs (AMD EPYC).", "Our DFT code, HSE06 single point with band energies (24 atoms, 64 k-points, bands at 1 k-point): 2.7 min on 32 vCPUs (AMD EPYC).", "Our DFT code, r²SCAN single point with band energies (24 atoms, 64 k-points, bands at 4 k-points): 1.7 min on 4 vCPUs (Intel Xeon).", "Our DFT code, r²SCAN DFPT permittivity and Born charges with their ground state (24 atoms, 30 k-points): 5.7 min on 16 vCPUs (AMD EPYC).", "Our DFT code, r²SCAN DFPT Γ-point phonons with their ground state (24 atoms, 30 k-points): 79 min on 16 vCPUs (AMD EPYC).", "pydefect, finite-size charge corrections, 15 runs: 2 s each on 4 vCPUs (AMD EPYC), summing to 30 s.", "Its runs, timed or not, include those on the perfect crystal, and the semilocal search for the defect's structures."]}}